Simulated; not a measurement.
{"material": "amorphous SiO₂/largely crystalline HfO₂ with an oxide layer of 75% Ac and 25% Gd", "family": "dipole layers between amorphous silica and largely crystalline hafnia", "design": {"dopant": "Gd", "codopant": "Ac", "share": 75}, "added_cations_1e14_per_cm2": {"Ac": 5.44, "Gd": 1.81}, "method": "Learned potentials made this structure. NEP89 quenched the two films, and PET-MAD relaxed them, and then, with every mass set to 25 u, melted the middle of the stack at 5000 K, held it at 3200 K for 4.5 ps, cooled it to 1400 K in 9 ps and then to 100 K, and relaxed it. r²SCAN in VASP at 420 eV (PAW, Γ point, dipole correction) then relaxed it for up to 12 steps, towards 0.12 eV/Å. Atoms tagged 0 stayed where the potentials put them, and those tagged 2 moved as one body. A threshold shift is the vacuum step of a blank, which is the same stack with a layer of HfO₂, less this stack's. The learned potential is poor for open 4f shells, so it melted Y in place of Gd, and only the DFT relaxation tells the two apart. There Gd is trivalent, with its 4f electrons held in the core, so their levels are left out of the gap. Our DFT code has no PAW file of Eu, Gd or Yb with 4f in the core, so VASP calculated these cells. The undoped ones are our DFT code's.", "check_against_measurements": "This method missed its check: for six elements, differences between mean shifts were 0.32 V off, where 0.25 was allowed and predicting no change gives 0.44. That supports a large change's direction, and not its size. The other quantities are unchecked. No measured shift was compared for Ac. Measured with Gd alone, in other stacks: about −0.35 V from a cap of unknown dose, though +0.11 V without the gate's silicon overlayer (Caraveo-Frescas et al., Applied Physics Letters, 2012).", "limits": "There is no silicon channel, gate metal or fixed charge, and the layer was put at the interface by hand. The potentials have no explicit long-range electrostatics. PET-MAD's energies favour large dipoles more than r²SCAN's do, so it probably exaggerates differences between layers. The slab's free faces can set its gap. The melt's height is fixed by an assumed volume for each oxide, which the added thickness mostly repeats.", "note": "This is one small glass. Its step scatters from glass to glass by 0.6 to 1.2 V, depending on the layer, so only the mean of many is a prediction. A state's shares are of its weight inside VASP's PAW spheres, and another division would give other shares.", "zero_of_the_shifts": "The blank only adds HfO₂ to HfO₂, which should shift nothing, yet its vacuum step lies 0.26 ± 0.05 V from that of the stack with no layer, for an unknown cause. So the zero of these shifts is unsure by about that much, and those from the blank were mostly more negative than the measured ones.", "threshold_shift_of_all_cells_V": {"mean": -0.62, "standard_error": 0.065, "cells": 128, "mean_from_the_stack_with_no_layer": -0.355}, "r2SCAN": {"vacuum_step_hafnia_less_silica_eV": -1.092, "slab_gap_eV": 3.662, "highest_filled_state_shares": {"O": 0.97, "Si": 0.01, "Hf": 0.0, "Ac": 0.02, "Gd": 0.0}, "lowest_empty_state_shares": {"O": 0.17, "Si": 0.0, "Hf": 0.79, "Ac": 0.02, "Gd": 0.01}, "threshold_shift_V": -0.054, "largest_force_left_eV_per_angstrom": 0.269, "dopants": {"Ac": {"effective_coordination_number": 6.46, "oxygen_bond_angstrom": 2.582, "share_of_its_oxygens_on_Si": 0.57, "share_of_its_oxygens_on_Hf": 0.5}, "Gd": {"effective_coordination_number": 5.04, "oxygen_bond_angstrom": 2.28, "share_of_its_oxygens_on_Si": 0.2, "share_of_its_oxygens_on_Hf": 0.7}}, "Si_O_Si_bridges": 40, "oxygens_on_one_Si": 16, "O_O_bonds": 0}, "structure_from_the_learned_potentials": {"cell_angstrom": [10.5, 10.5, 30.0], "elements": "O O O O O O O O O Si O O Si Si O Si Si Si O O O O O O O Si O O O O O Si O O O O O O O O O O Si Si Si O Si O O O Si O O O Si Si O O Si Si Si O Si O Si Si O O Si O Si Si O Hf O O Hf Hf Hf O O Hf Hf O O O O Hf O O O O Hf Hf Hf Hf Hf O O O O Hf Hf O O O Hf O Hf O O O Hf Hf O O Hf O O Hf O Hf O O O Hf Hf O O O O O O Hf O O O O O O O O O O O O O O O O O Ac Ac Ac Ac Ac O O Gd O Gd O O Ac", "tags": "01101110110101000101001000100111001000011100110111111101000100000100111121112212122111121122111111222112222212221121222222121221111122122212111111111111111111111111", "positions_angstrom": [[2.528, 2.356, 7.9], [2.383, 7.53, 10.984], [7.689, 8.57, 10.032], [9.384, 2.866, 5.627], [1.856, 0.029, 11.54], [10.417, 1.418, 12.572], [0.56, 8.323, 12.818], [5.701, 1.542, 8.285], [5.033, 2.039, 10.942], [3.291, 7.526, 9.638], [9.777, 0.232, 5.896], [4.379, 6.311, 9.585], [1.121, 2.605, 8.674], [0.838, 7.513, 11.451], [4.651, 5.591, 5.357], [5.046, 5.304, 8.511], [5.757, 1.38, 6.672], [9.225, 9.124, 9.819], [10.267, 6.33, 7.712], [6.712, 0.822, 12.785], [6.161, 8.542, 8.014], [0.676, 4.146, 8.517], [8.779, 5.808, 18.538], [8.3, 8.687, 6.345], [2.06, 7.514, 8.498], [2.782, 2.344, 6.281], [4.31, 0.016, 12.518], [6.246, 7.569, 5.572], [6.214, 5.723, 7.479], [9.406, 4.013, 12.33], [10.263, 7.976, 10.308], [9.399, 5.395, 11.531], [2.756, 3.814, 5.593], [6.211, 10.37, 6.198], [7.421, 2.558, 10.397], [10.495, 1.789, 7.832], [9.468, 9.701, 8.351], [2.093, 6.323, 6.188], [4.251, 1.66, 6.059], [4.451, 8.688, 9.819], [0.977, 2.062, 10.181], [6.127, 10.337, 10.418], [6.706, 8.83, 6.518], [8.045, 3.649, 6.213], [5.541, 0.662, 11.666], [2.572, 2.057, 13.168], [3.29, 5.213, 6.176], [5.27, 7.166, 15.499], [9.724, 10.401, 10.758], [8.132, 6.255, 12.142], [2.751, 0.511, 12.853], [5.567, 4.028, 9.328], [3.248, 7.137, 13.94], [0.398, 5.981, 11.807], [1.117, 7.121, 7.226], [7.913, 1.848, 15.665], [1.428, 1.684, 5.632], [7.371, 4.934, 5.385], [9.78, 4.975, 8.478], [0.514, 0.886, 11.189], [6.162, 5.963, 5.874], [6.855, 2.518, 6.237], [9.676, 9.382, 6.78], [8.59, 4.231, 7.653], [10.389, 1.69, 6.2], [6.08, 8.977, 9.568], [3.717, 4.89, 7.706], [0.492, 8.458, 6.535], [7.246, 6.638, 13.49], [9.175, 5.277, 9.94], [6.019, 2.502, 9.635], [4.514, 6.198, 14.365], [3.497, 9.073, 24.643], [10.492, 2.336, 17.525], [2.394, 0.823, 18.448], [7.821, 0.159, 15.535], [1.748, 2.672, 24.213], [1.748, 7.921, 24.21], [9.08, 9.597, 16.824], [6.999, 6.632, 24.579], [8.545, 2.118, 17.124], [3.497, 5.257, 23.112], [5.248, 7.92, 24.211], [6.912, 0.084, 20.923], [0.092, 0.237, 17.457], [3.088, 2.668, 20.564], [7.566, 8.04, 20.23], [0.001, 0.008, 23.112], [4.084, 4.874, 15.18], [4.833, 7.623, 19.151], [10.495, 3.823, 24.636], [5.246, 9.388, 22.823], [1.832, 1.057, 20.337], [5.147, 1.388, 20.467], [6.175, 9.081, 19.002], [1.594, 8.215, 14.626], [10.446, 6.095, 17.295], [8.326, 10.002, 18.68], [10.498, 6.634, 24.579], [3.499, 1.383, 24.585], [1.748, 4.137, 22.821], [2.199, 0.268, 16.556], [2.019, 4.142, 19.87], [8.75, 9.392, 22.819], [1.75, 1.41, 22.631], [8.751, 6.662, 22.625], [8.748, 2.67, 24.206], [10.499, 9.075, 24.637], [8.794, 9.74, 20.529], [6.995, 3.821, 24.632], [5.244, 1.409, 22.625], [6.999, 1.382, 24.576], [8.696, 6.389, 20.419], [1.378, 7.093, 20.664], [5.248, 6.66, 22.627], [4.04, 0.857, 16.118], [5.246, 2.671, 24.206], [8.747, 4.14, 22.818], [8.753, 1.412, 22.623], [10.497, 5.256, 23.111], [1.75, 6.659, 22.628], [6.998, 0.005, 23.11], [2.714, 8.814, 16.356], [3.498, 3.824, 24.639], [0.22, 5.47, 20.892], [6.997, 5.257, 23.111], [3.498, 0.006, 23.116], [2.95, 4.31, 18.202], [5.506, 3.092, 19.579], [8.872, 2.282, 14.439], [5.301, 0.341, 18.791], [1.272, 2.026, 15.977], [1.751, 9.385, 22.819], [8.749, 7.924, 24.207], [3.135, 5.614, 20.808], [3.498, 6.632, 24.583], [10.498, 1.382, 24.582], [5.245, 4.138, 22.816], [1.358, 6.487, 18.743], [6.998, 9.073, 24.636], [9.2, 7.615, 16.793], [3.501, 0.112, 20.978], [7.158, 5.306, 20.984], [0.603, 2.706, 19.44], [7.256, 8.242, 13.713], [0.076, 0.13, 20.926], [6.471, 2.479, 15.397], [7.783, 5.763, 14.739], [10.171, 8.048, 20.509], [1.178, 6.626, 15.804], [5.672, 5.314, 17.784], [4.784, 2.965, 17.103], [7.196, 3.259, 12.738], [0.704, 3.264, 13.959], [3.501, 6.622, 17.263], [8.994, 9.997, 13.292], [5.699, 6.025, 13.195], [6.662, 8.69, 17.115], [7.159, 6.506, 16.721], [2.449, 10.1, 14.175], [5.3, 5.339, 19.962], [10.445, 4.217, 16.756], [10.424, 9.394, 15.187], [5.344, 9.654, 15.072]]}, "structure_after_r2SCAN": {"cell_angstrom": [10.5, 10.5, 30.0], "elements": "O O O O O O O O O Si O O Si Si O Si Si Si O O O O O O O Si O O O O O Si O O O O O O O O O O Si Si Si O Si O O O Si O O O Si Si O O Si Si Si O Si O Si Si O O Si O Si Si O Hf O O Hf Hf Hf O O Hf Hf O O O O Hf O O O O Hf Hf Hf Hf Hf O O O O Hf Hf O O O Hf O Hf O O O Hf Hf O O Hf O O Hf O Hf O O O Hf Hf O O O O O O Hf O O O O O O O O O O O O O O O O O Ac Ac Ac Ac Ac O O Gd O Gd O O Ac", "tags": "01101110110101000101001000100111001000011100110111111101000100000100111121112212122111121122111111222112222212221121222222121221111122122212111111111111111111111111", "positions_angstrom": [[2.528, 2.356, 7.9], [2.327, 7.479, 10.98], [7.666, 8.59, 10.018], [9.384, 2.866, 5.627], [1.78, 0.021, 11.528], [10.378, 1.458, 12.556], [0.448, 8.362, 12.756], [5.701, 1.542, 8.285], [4.897, 2.004, 10.881], [3.264, 7.503, 9.655], [9.777, 0.232, 5.896], [4.369, 6.298, 9.591], [1.121, 2.605, 8.674], [0.77, 7.509, 11.433], [4.651, 5.591, 5.357], [5.046, 5.304, 8.511], [5.757, 1.38, 6.672], [9.204, 9.13, 9.813], [10.267, 6.33, 7.712], [6.508, 0.839, 12.836], [6.161, 8.542, 8.014], [0.676, 4.146, 8.517], [8.61, 5.693, 18.51], [8.3, 8.687, 6.345], [2.06, 7.514, 8.498], [2.782, 2.344, 6.281], [4.169, -0.03, 12.508], [6.246, 7.569, 5.572], [6.214, 5.723, 7.479], [9.281, 4.029, 12.381], [10.25, 7.976, 10.244], [9.3, 5.377, 11.532], [2.756, 3.814, 5.593], [6.211, 10.37, 6.198], [7.331, 2.519, 10.468], [10.495, 1.789, 7.832], [9.468, 9.701, 8.351], [2.093, 6.323, 6.188], [4.251, 1.66, 6.059], [4.414, 8.674, 9.786], [0.967, 2.06, 10.17], [6.055, 10.299, 10.48], [6.706, 8.83, 6.518], [8.045, 3.649, 6.213], [5.394, 0.661, 11.669], [2.521, 2.037, 13.199], [3.29, 5.213, 6.176], [5.106, 7.167, 15.414], [9.676, 10.42, 10.735], [7.984, 6.235, 12.051], [2.62, 0.484, 12.877], [5.551, 4.015, 9.31], [3.06, 7.21, 13.9], [0.291, 5.993, 11.815], [1.117, 7.121, 7.226], [7.739, 1.816, 15.627], [1.428, 1.684, 5.632], [7.371, 4.934, 5.385], [9.78, 4.975, 8.478], [0.46, 0.905, 11.18], [6.162, 5.963, 5.874], [6.855, 2.518, 6.237], [9.676, 9.382, 6.78], [8.59, 4.231, 7.653], [10.389, 1.69, 6.2], [6.051, 8.974, 9.576], [3.717, 4.89, 7.706], [0.492, 8.458, 6.535], [7.074, 6.658, 13.374], [9.155, 5.253, 9.929], [5.965, 2.485, 9.654], [4.328, 6.24, 14.25], [3.255, 9.022, 24.588], [10.239, 2.244, 17.455], [2.14, 0.585, 18.48], [7.618, 0.141, 15.516], [1.506, 2.622, 24.157], [1.507, 7.871, 24.155], [8.818, 9.488, 16.767], [6.758, 6.582, 24.524], [8.272, 2.133, 17.117], [3.255, 5.207, 23.057], [5.006, 7.87, 24.156], [6.692, -0.003, 20.896], [-0.182, 0.195, 17.325], [2.852, 2.603, 20.507], [7.37, 7.964, 20.131], [-0.24, -0.043, 23.056], [3.865, 4.904, 15.028], [4.709, 7.548, 18.971], [10.254, 3.772, 24.581], [5.005, 9.337, 22.768], [1.594, 1.004, 20.302], [4.926, 1.285, 20.421], [6.015, 9.024, 18.9], [1.337, 8.184, 14.612], [10.255, 5.995, 17.234], [8.144, 9.971, 18.647], [10.257, 6.583, 24.524], [3.258, 1.332, 24.53], [1.507, 4.086, 22.766], [2.022, 0.203, 16.549], [1.817, 4.074, 19.77], [8.509, 9.341, 22.764], [1.508, 1.36, 22.576], [8.51, 6.612, 22.57], [8.506, 2.62, 24.15], [10.257, 9.024, 24.581], [8.584, 9.647, 20.474], [6.754, 3.77, 24.577], [5.003, 1.358, 22.57], [6.758, 1.331, 24.521], [8.476, 6.311, 20.354], [1.143, 6.968, 20.592], [5.006, 6.609, 22.572], [3.876, 0.721, 16.163], [5.005, 2.621, 24.151], [8.506, 4.089, 22.762], [8.512, 1.361, 22.568], [10.256, 5.206, 23.055], [1.509, 6.608, 22.572], [6.757, -0.046, 23.055], [2.325, 8.723, 16.369], [3.256, 3.773, 24.583], [-0.043, 5.394, 20.873], [6.755, 5.206, 23.055], [3.256, -0.045, 23.061], [2.881, 4.251, 18.2], [5.301, 2.99, 19.569], [8.775, 2.207, 14.447], [5.108, 0.268, 18.755], [1.148, 1.987, 16.027], [1.509, 9.335, 22.764], [8.508, 7.873, 24.152], [2.887, 5.531, 20.786], [3.256, 6.581, 24.527], [10.257, 1.331, 24.527], [5.004, 4.087, 22.761], [1.155, 6.307, 18.697], [6.757, 9.022, 24.581], [9.029, 7.518, 16.802], [3.264, 0.067, 20.963], [6.933, 5.258, 20.95], [0.429, 2.636, 19.328], [7.106, 8.257, 13.6], [-0.158, 0.072, 20.892], [6.321, 2.489, 15.281], [7.558, 5.729, 14.616], [9.966, 7.971, 20.447], [0.937, 6.503, 15.695], [5.504, 5.188, 17.683], [4.682, 2.871, 17.075], [7.025, 3.331, 12.832], [0.651, 3.32, 14.001], [3.287, 6.527, 17.107], [8.834, 10.132, 13.243], [5.509, 6.08, 13.07], [6.594, 8.671, 17.033], [6.967, 6.441, 16.644], [2.25, 10.073, 14.189], [5.085, 5.245, 19.856], [10.231, 4.13, 16.678], [10.126, 9.264, 15.126], [5.199, 9.656, 14.9]]}, "run_times": ["melt and quench of 2 cells with the learned potential PET-MAD, 64 runs (164 atoms): 2,941 to 5,178 s each on 4 vCPUs (AMD EPYC, Intel Xeon).", "r²SCAN relaxation in VASP, 128 runs (164 atoms): 1,108 to 4,688 s each on 16 vCPUs (AMD EPYC, Intel Xeon).", "HSE06 single point in VASP, 4 runs (164 atoms): 1,620 to 2,258 s each on 16 vCPUs (AMD EPYC, Intel Xeon)."]}